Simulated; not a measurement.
{"formula": "Ba2Cu2USe5", "space_group": "C2/m", "property": "orbital make-up of the electronic states", "method": {"name": "r²SCAN+rVV10, with Löwdin's projections of the states", "program": "our DFT code", "known_error": "In our tests on 61 crystals, our DFT code and VASP agreed within 0.05 eV on a centre and 1 point on a share nine times in ten, but another choice of orbitals often changes a share by 10 to 60% of itself, and typically moves a centre by 0.1 eV, or by 0.3 for an early metal's d and 0.7 for a metal's p."}, "notes": ["Our DFT code projects the states on free atoms' orbitals, made orthogonal by Löwdin's method, and our own script averages over energy, so counts and shares are approximate.", "A shell's centre is the mean energy of the middle 80% of its filled states, over all its element's atoms, and its marks are the means around their 10% and 90% points. Its count includes its share of the bonds, so a formally empty shell has one too.", "Energies are from the valence-band top, and states are counted down to −12 eV, or −17 for Ba 5p, U 6d and Se 4p. A shell may have gaps between its marks, so its centre is a mean and needn't be a level. Weight in a distant band can pull a mark far out, and the centre too.", "In reality the 5f states of U are much changed by spin–orbit coupling and by correlation, which are left out, so their figures are only a rough guide.", "The shares of the highest filled and the lowest empty state are means over any states that are degenerate with them. Those within 0.3 eV can differ, since a flatter band nearby can outweigh that state.", "The rest of the states lies in shells that aren't named, such as most elements' outer s, or in no orbital, as between the atoms. Most metals' empty p shells aren't projected on, so their neighbours' counts and shares take in part of that weight.", "The empty d shell of Ba is projected on for the shares, and not for the counts.", "The d shells of Ba and U are wide enough to take in part of the neighbours' states, so their weight in the filled states can be too high.", "These states are calculated without spin–orbit coupling, which would split Ba 5p and Se 4p.", "The remaining notes are on the crystal's structure and ground state.", "A partly filled 5f shell has several states in r²SCAN, and a calculation can end in one that is up to 0.1 eV per atom above the lowest, with another gap and another ranking of the magnetic orders.", "The ground state's moments on uranium are the spins alone, without the orbital moments that spin–orbit coupling brings. The real moments on uranium, and their order, may be quite different, or they may vanish.", "r²SCAN puts the filled 5f levels of uranium too high and the empty ones too low, so the real gap may be much wider than r²SCAN's.", "r²SCAN+rVV10 can choose the wrong magnetic order, or give one to a crystal that really has none."], "caution": "The crystal's structure or ground state is in some doubt; see the notes after the results.", "structure": {"cell": {"a": 14.038, "b": 4.226, "c": 9.679, "beta": 115.99}, "sites": [["Ba", "4i", 0.1753, 0, 0.7003], ["Cu", "4i", 0.4478, 0, 0.708], ["U", "2a", 0, 0, 0], ["Se", "2d", 0, 0.5, 0.5], ["Se", "4i", 0.1474, 0, 0.3107], ["Se", "4i", 0.3833, 0, 0.0624]], "relaxed_in": "r²SCAN+rVV10", "starting_structure": "a calculated one from the Materials Project"}, "values": {"filled_shells": {"Ba 5p": {"electrons_per_atom": 6.0, "centre_eV": -13.31, "lower_mark_eV": -14.1, "upper_mark_eV": -12.4}, "Cu 3d": {"electrons_per_atom": 9.7, "centre_eV": -2.28, "lower_mark_eV": -3.7, "upper_mark_eV": -1.0}, "U 6d": {"electrons_per_atom": 2.5, "centre_eV": null, "lower_mark_eV": null, "upper_mark_eV": -1.6}, "U 5f": {"electrons_per_atom": 2.9, "centre_eV": -0.84, "lower_mark_eV": -2.7, "upper_mark_eV": -0.3}, "Se 4p": {"electrons_per_atom": 4.9, "centre_eV": -3.08, "lower_mark_eV": -4.7, "upper_mark_eV": -1.1}}, "shares_within_0.3_eV_of_the_valence_band_top_percent": {"U 5f": 76, "Se 4p": 15, "Cu 3d": 5, "U 6d": 2, "Ba 5d": 1, "the rest": 1}, "shares_within_0.3_eV_of_the_conduction_band_bottom_percent": {"U 5f": 73, "Se 4p": 16, "Ba 5d": 4, "Cu 3d": 3, "U 6d": 1, "the rest": 4}, "shares_of_the_highest_filled_state_percent": {"U 5f": 72, "Se 4p": 22, "Cu 3d": 6, "Ba 5d": 1, "the rest": 1}, "shares_of_the_lowest_empty_state_percent": {"U 5f": 78, "Se 4p": 11, "Ba 5d": 5, "Cu 3d": 2, "the rest": 4}, "other_spins_edge_below_the_valence_band_top_eV": 0.3, "other_spins_edge_above_the_conduction_band_bottom_eV": 0.46, "top_and_bottom_have_opposite_spins": false}, "ground_state": {"method": "r²SCAN+rVV10", "program": "our DFT code", "energy_above_hull_meV_per_atom": 0, "magnetic_order": "ferromagnetic", "kind_of_order_is_decided_in_this_method": false}, "notes_on_the_results": {"notes": ["Part of U 6d lies far down, among the s bands, which pull its lower mark down to −13.3 eV, and can pull its centre too, which comes out at −4.63 eV, so neither is given as a value.", "The highest energy at which Ba 5p holds most of the states is −13.04 eV, with no empty range between that and the next filled states.", "The remaining notes are on the crystal's structure and ground state.", "The magnetic order is undecided, since the states that were compared may fill their orbitals differently."]}, "run_times": {"this_property": ["Our DFT code, r²SCAN+rVV10 single point with density of states, with its SCF unconverged, 2 runs (10 atoms, 8×8×8 k-mesh, 15×15×15 k-mesh for the density of states, spin-polarised): 5.0 to 5.3 min each on 16 vCPUs (AMD EPYC).", "Our DFT code, r²SCAN+rVV10 single point with density of states, 2 runs (10 atoms, 8×8×8 k-mesh, 15×15×15 k-mesh for the density of states, spin-polarised): 6.3 to 7.0 min each on 32 vCPUs (AMD EPYC).", "Together these used 9.8 vCPU-hours.", "Of these, the runs added for the analysis of the shells (methods run: r²SCAN+rVV10) used 5.1 vCPU-hours.", "Of these, the runs added for the analysis of the band edges (methods run: r²SCAN+rVV10) used 4.8 vCPU-hours.", "A calculation may also rest on runs that weren't added for it."]}}